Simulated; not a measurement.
{"material": "Cmc2₁ Si₂N₂O(100) on P6₃mc MoN(11-20)", "what": "A dielectric film's permittivity, and the inverse capacitance of its ideal interface, calculated in r²SCAN+rVV10", "check_against_measurements": "The interface capacitance from this method failed its check against measurements, so it is only an ideal, abrupt interface's and shouldn't be taken for a real device's. On six measured capacitors it did worse than guessing, being about 60 m²/F too low for two of amorphous Al₂O₃, for which sapphire stood in, and from 7 too low to 9 too high for the others. The permittivities were far better than guessing, but also missed the bars that were set beforehand: the static one through a few crystals with soft modes, and the electronic one narrowly.", "cell": {"method": "Both lattices are from r²SCAN+rVV10 in VASP, and the electrode is strained to fit the film. This is the pair's smallest fit, whose faces needn't be those that would grow. The learned potential PET-MAD, with D3's dispersion, relaxed 96 placings and chose the endings and how the two lie. r²SCAN+rVV10 in our DFT code then relaxed the stack to 0.01 eV/Å, within any symmetry that it nearly had, and with the electrode's last 3 Å held where that potential left it. The DFT runs have no spin. It wasn't searched for unstable modes, and nothing tests whether the two would react.", "film": {"bulk_lattice_lengths_A": [8.874, 5.489, 4.849], "atoms": 100, "thickness_between_outer_atoms_A": 22.1, "plane_at_the_interface_before_relaxing": "2 O"}, "electrode": {"bulk_lattice_lengths_A": [5.733, 5.733, 5.637], "atoms": 64, "thickness_between_outer_atoms_A": 10.2, "plane_at_the_interface_before_relaxing": "4 Mo and 4 N", "strain_in_the_plane": "−2.3% and −2.6%"}, "shortest_distance_across": "2.04 Å, from the electrode's Mo to the film's O"}, "with_frozen_ions": {"method": "r²SCAN+rVV10, with electrons and then holes drawn in by a charged sheet over the film. The ions are frozen.", "program": "our DFT code", "no_value": "The gate changed the filling of the film's own levels by more than our limit, which is 2% of the added carriers, with both electrons and holes. That says nothing of a real stack's leakage, since this functional's gaps are too narrow and the levels may belong to the film's cut faces."}, "bulk_crystal": {"method": "The dielectric response of the film's bulk crystal in r²SCAN+rVV10, along the film's normal, at 0 K and in a fixed cell", "program": "our DFT code", "known_error": "Against measurements, the electronic value was 5% too high on average (41 crystals). The static one was a median of 5% off (43), but up to 60% too high where a mode is soft, and over three times too high in rutile.", "pressure_at_this_lattice_GPa": -0.4, "static_permittivity": 5.38, "electronic_permittivity": 3.03}, "structure": {"about": "As relaxed above. The first 100 atoms are the film's.", "cell_in_the_plane_A": [[0.0, 5.489], [-9.698, 0.0]], "symbols": "O Si Si N N N N Si Si O O Si Si N N N N Si Si O O Si Si N N N N Si Si O O Si Si N N N N Si Si O O Si Si N N N N Si Si O O Si Si N N N N Si Si O O Si Si N N N N Si Si O O Si Si N N N N Si Si O O Si Si N N N N Si Si O O Si Si N N N N Si Si O Mo Mo Mo Mo N N N N Mo Mo N N N N Mo Mo Mo Mo Mo Mo N N N N Mo Mo N N N N Mo Mo Mo Mo Mo Mo N N N N Mo Mo N N N N Mo Mo Mo Mo Mo Mo N N N N Mo Mo N N N N Mo Mo", "positions_A": "-4.48 1.63 39.53; -9.61 1.95 38.08; -2.42 3.58 37.55; -1.60 2.15 37.50; -4.06 3.53 37.50; -4.07 0.82 36.87; -1.61 4.92 37.02; -2.40 0.93 36.60; -9.63 4.79 36.59; -4.60 4.36 35.03; -2.08 1.21 35.03; 0.03 4.72 33.46; -2.39 0.89 33.46; -1.64 4.86 33.09; -4.07 0.75 33.11; -4.07 3.49 32.52; -1.64 2.12 32.52; -2.39 3.63 32.15; 0.03 1.97 32.16; -4.56 1.62 30.60; -2.12 3.98 30.59; 0.03 1.97 29.03; -2.39 3.63 29.02; -1.64 2.11 28.66; -4.07 3.49 28.68; -4.07 0.74 28.08; -1.65 4.86 28.08; -2.40 0.88 27.71; 0.03 4.71 27.73; -4.55 4.35 26.18; -2.14 1.22 26.14; 0.03 4.67 24.60; -2.39 0.84 24.58; -1.65 4.80 24.26; -4.07 0.69 24.21; -4.07 3.43 23.70; -1.64 2.05 23.62; -2.40 3.58 23.31; 0.04 1.92 23.26; -4.48 1.65 21.71; -2.20 3.97 21.76; -9.61 1.95 20.11; -2.38 3.62 20.19; -1.60 2.12 19.85; -4.02 3.46 19.69; -4.01 0.71 19.20; -1.58 4.85 19.33; -2.32 0.85 18.95; 0.03 4.68 18.70; -1.76 1.10 17.42; -9.33 1.63 39.53; -4.76 1.95 38.08; -7.27 3.58 37.55; -6.45 2.15 37.50; -8.91 3.53 37.50; -8.92 0.82 36.88; -6.46 4.92 37.02; -7.25 0.93 36.60; -4.79 4.79 36.59; -9.45 4.36 35.03; -6.93 1.21 35.03; -4.82 4.72 33.46; -7.24 0.89 33.46; -6.49 4.86 33.09; -8.91 0.75 33.11; -8.92 3.49 32.52; -6.49 2.12 32.52; -7.24 3.63 32.15; -4.82 1.97 32.16; -9.41 1.62 30.60; -6.98 3.97 30.59; -4.82 1.97 29.03; -7.24 3.63 29.02; -6.49 2.12 28.66; -8.92 3.48 28.68; -8.92 0.74 28.08; -6.49 4.86 28.08; -7.24 0.89 27.71; -4.82 4.71 27.73; -9.39 4.36 26.17; -7.00 1.22 26.14; -4.82 4.67 24.61; -7.24 0.84 24.58; -6.49 4.81 24.26; -8.92 0.68 24.20; -8.92 3.42 23.68; -6.49 2.06 23.62; -7.25 3.58 23.31; -4.81 1.93 23.28; -9.33 1.64 21.69; -7.05 3.98 21.75; -4.77 1.96 20.13; -7.23 3.63 20.18; -6.46 2.11 19.87; -8.87 3.45 19.67; -8.86 0.71 19.14; -6.44 4.86 19.31; -7.16 0.87 18.92; -4.81 4.69 18.72; -6.54 1.16 17.41; -8.09 5.28 6.21; -8.05 2.54 6.23; -3.25 2.49 6.21; -3.20 5.23 6.23; -4.74 3.82 6.01; -1.71 1.08 6.00; -9.60 3.94 6.01; -6.55 1.19 6.00; -5.65 5.25 7.14; -0.80 2.51 7.14; -8.90 1.17 7.49; -7.26 3.93 7.50; -4.05 1.10 7.49; -2.41 3.83 7.50; -0.80 5.25 7.54; -5.66 2.51 7.54; -3.14 5.27 8.92; -3.32 2.52 8.96; -7.99 2.49 8.91; -8.17 5.24 8.96; -0.03 3.75 8.89; -6.42 1.00 8.88; -4.88 4.01 8.89; -1.58 1.27 8.88; -0.79 5.26 10.21; -5.66 2.50 10.20; -3.99 1.13 10.39; -2.49 3.93 10.41; -8.88 1.20 10.40; -7.31 3.86 10.41; -5.64 5.24 10.52; -0.90 2.51 10.48; -8.04 5.26 11.79; -8.12 2.52 11.97; -3.11 2.50 11.86; -3.37 5.25 11.91; -4.90 3.74 11.85; -1.59 0.99 11.85; -0.03 3.95 11.80; -6.45 1.24 11.79; -5.65 5.27 13.19; -0.83 2.52 13.18; -8.86 1.11 13.32; -7.36 3.96 13.34; -4.07 1.21 13.32; -2.43 3.89 13.32; -0.74 5.25 13.44; -5.81 2.51 13.40; -3.29 5.24 14.75; -3.23 2.49 14.86; -8.00 2.55 14.83; -8.25 5.29 14.91; -0.03 3.78 14.79; -6.50 1.03 14.75; -4.87 3.88 14.70; -1.63 1.15 14.70; -0.80 5.25 16.11; -5.73 2.53 16.06; -4.12 1.15 16.08; -2.43 3.93 16.14; -9.02 1.27 16.08; -7.21 3.96 16.10; -5.53 5.23 16.21; -1.04 2.54 16.17"}, "run_times": ["structure search with the learned potential PET-MAD and D3 (164 atoms): 744 s on 16 vCPUs (AMD EPYC).", "r²SCAN+rVV10 relaxation of the stack in our DFT code (164 atoms): 258 s on 32 vCPUs (AMD EPYC).", "r²SCAN+rVV10 gating of the stack with frozen ions in our DFT code, 2 runs (164 atoms): 792 to 842 s each on 16 vCPUs (AMD EPYC).", "r²SCAN+rVV10 dielectric response of the bulk crystal in our DFT code (10 atoms): 39 s on 16 vCPUs (AMD EPYC)."]}